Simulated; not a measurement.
{"formula": "Sr3Au4In4", "space_group": "Immm", "property": "Bader charges", "method": {"name": "r²SCAN, with Bader's analysis of the density", "program": "our DFT code", "known_error": "In our tests on over 100 crystals, our DFT code's and VASP's mean charges of an element differed by 0.01 e in the median, and by about 0.3 e at most, in perchlorates, where our DFT code's match a calculation with all the electrons."}, "notes": ["Sites are numbered by element in the order of the structure's list, and are given only where an element's atoms differ by 0.05 e or more.", "A Bader charge is not an oxidation state: in a salt it's usually smaller, and in an alloy it also counts how the atoms share the space.", "Our own script averages the atoms' charges, and gives any maximum of the density on a bond between two like atoms of a non-metal or metalloid to those atoms.", "Electrons between the atoms, as in an electride, count as an atom's unless the density has a maximum there.", "The values leave out spin–orbit coupling."], "structure": {"cell": {"a": 4.549, "b": 7.901, "c": 15.621}, "sites": [["Sr", "2a", 0, 0, 0], ["Sr", "4j", 0.5, 0, 0.3776], ["Au", "4h", 0, 0.1903, 0.5], ["Au", "4i", 0, 0, 0.2189], ["In", "8l", 0, 0.3037, 0.3278]], "relaxed_in": "r²SCAN", "starting_structure": "a calculated one from the Alexandria database"}, "values": {"mean_charges_e": {"Sr": 1.4, "Au": -1.25, "In": 0.2}, "charges_of_unlike_sites_e": {"Sr1": 1.45, "Sr2": 1.38}, "mean_basin_volumes_Å3": {"Sr": 19.7, "Au": 31.5, "In": 23.9}}, "ground_state": {"method": "r²SCAN", "program": "our DFT code", "energy_above_hull_meV_per_atom": 0, "magnetic_order": "none"}, "run_times": {"this_property": ["Our DFT code, r²SCAN single point with Bader charges (11 atoms, 384 k-points): 17 s on 16 vCPUs (AMD EPYC)."]}}